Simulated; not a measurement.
{"formula": "YbFe6Ge6", "space_group": "P6/mmm", "property": "magnetic ground state among collinear orders", "method": {"name": "r²SCAN", "program": "dft", "known_error": "On metals of V to Ni other than oxides and halides in our tests, it told rightly whether a magnet has a net moment or is an antiferromagnet in 82 of 96, made strong magnets' net moments 14% too large on average, and gave moments to 13 of 22 that have no magnetic order."}, "notes": ["The moments are spins alone, and a site's is that within a sphere whose radius is about 0.4 of its atom's shortest bond.", "A label such as Ge3 counts that element's sites, in the structure's order.", "The values with spin–orbit coupling rest on a further run, with no atom moved and the spins started along c. All the others leave it out.", "r²SCAN binds trivalent Yb too weakly, by about 0.6 eV for each Yb atom beyond its usual error, and divalent YbCl₂ by 0.4, in our tests against measurement. It also puts Yb's filled 4f levels too high, which narrows the gap of a compound of divalent Yb or closes it.", "r²SCAN can give a metal moments that are too large, or that the real one lacks, and can choose the wrong order."], "caution": "Some of these results are doubtful; see the notes after them.", "structure": {"cell": {"a": 5.109, "c": 8.147}, "sites": [["Yb", "1a", 0, 0, 0], ["Fe", "6i", 0.5, 0, 0.2502], ["Ge", "2c", "1/3", "2/3", 0], ["Ge", "2d", "1/3", "2/3", 0.5], ["Ge", "2e", 0, 0, 0.3455]], "relaxed_in": "r²SCAN", "starting_structure": "a calculated one from the Materials Project"}, "values": {"magnetic_order": "antiferromagnetic", "kind_of_order_is_decided_in_this_method": true, "net_moment_μB_per_formula_unit": 0.0, "site_moments_μB": {"Fe": [2.56, -2.56], "Ge3": [0.04, -0.04]}, "with_spin_orbit": {"sizes_of_spin_moments_μB": {"Fe": 2.55}}, "without_it_on_the_same_k_points": {"sizes_of_spin_moments_μB": {"Fe": 2.56}}, "list_of_orders": [{"order": "the ground state's order (spins opposed in none of the Fe–Fe pairs at 2.55 Å and all at 4.11 Å)", "energy_meV_per_magnetic_atom": -24}, {"order": "spins opposed in none of the Fe–Fe pairs at 2.55 Å and half at 4.11 Å", "energy_meV_per_magnetic_atom": -6.7}, {"order": "parallel spins", "energy_meV_per_magnetic_atom": 0}, {"order": "spins opposed in 1/3 of the Fe–Fe pairs at 2.55 Å and 1/3 at 4.11 Å", "energy_meV_per_magnetic_atom": 126}]}, "measured": ["The measured magnetic order of its Fe atoms is antiferromagnetic, in a collinear A-type pattern, at 10 K, by neutron diffraction, on a single crystal (Yao et al., arXiv:2504.12454, 2025).", "The measured ordered moment of its Fe atoms is about 1.5 μB, below 63 K, by neutron diffraction, on a single crystal (Yao et al., arXiv:2504.12454, 2025).", "A real order can be non-collinear, or repeat over a longer distance than any of the few arrangements that are calculated.", "An ordered moment that is measured by neutrons includes the orbital part, and in an antiferromagnet is lowered by zero-point fluctuations of the spins, while a calculated one is the spin within a sphere."], "ground_state": {"method": "r²SCAN", "program": "dft", "energy_above_hull_meV_per_atom": 0}, "notes_on_the_results": {"notes": ["By their coarse meshes of k-points, the list's energies can be several meV off.", "Spins are parallel out to 2.55 Å, and opposed in all of the Fe–Fe pairs at 4.07 Å and in none at 4.42 Å. The spins form alternating (001) layers, 4.1 Å apart.", "This is the lowest state found from 14 collinear starts. The list's distances and energies, per Fe, are from rougher runs with fewer k-points, on the structure relaxed from parallel spins. With the two compared states relaxed and with the full k-points, this state lies 23 meV per Fe below parallel spins. The list leaves out further states, from +5.7 up.", "Spin–orbit coupling takes the ground state's density of states at the Fermi level from 0.26 to 0.33 per eV per atom."]}}